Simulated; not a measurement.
{"formula": "BeF2", "space_group": "P4_12_12", "property": "lattice thermal conductivity", "of": {"temperature_K": 300}, "method": {"name": "the phonons' Boltzmann equation with three-phonon, four-phonon and isotope scattering, and wave-like tunnelling between branches, on forces from r²SCAN", "program": "The DFT code, phono3py 4.13 and FourPhonon 1.3, with our own scripts for the force constants", "known_error": "In our tests near 300 K, some in PBEsol, crystals that were too anharmonic for this method or had imaginary modes came out at 0.3 to 4 times the measured value."}, "notes": ["Wavevectors q are in the reciprocal axes of the conventional cell.", "The remaining notes are on the crystal's structure and ground state.", "The gap of a halide in r²SCAN is typically 25 to 35% too narrow, by our tests."], "caution": "Some of these results are doubtful; see the notes after them.", "structure": {"cell": {"a": 4.695, "c": 6.354}, "sites": [["Be", "4a", 0.1845, 0.1845, 0], ["F", "8b", 0.132, 0.7669, 0.4431]], "relaxed_in": "r²SCAN", "starting_structure": "a calculated one from the Materials Cloud three-dimensional crystals database, as copied in the data set Massive Atomic Diversity"}, "values": {"conductivity_W_per_m_K": null}, "ground_state": {"method": "r²SCAN", "program": "dft", "energy_above_hull_meV_per_atom": 6, "magnetic_order": "none"}, "notes_on_the_results": {"notes": ["The conductivity isn't settled, since the calculation gives its phonons a mean width of 9.7% of their frequencies, which is too wide for the method, whose limit is 8%. That width may be the method's error, since the crystal has stiff bonds, with phonons up to 992 cm⁻¹, and where such bonds swing, as in a molecular ion, this method can overstate four-phonon scattering. Without four-phonon scattering, whose calculated rates are unsure once they are so high, the mean width would be 3.5%. The fitted force constants give no imaginary phonon.", "The solution itself came to 2.60 W/(m K), as a mean over directions. That and the figures below may be far off, and count as no values. In our tests, crystals that were too anharmonic mostly came out at 0.4 to 0.9 times their measured conductivities, but CuI at 4 times. The force constants were fitted to the forces in 118 randomly displaced supercells, with Born charges found by perturbation theory with r²SCAN.", "By direction, the solution came to 2.78 W/(m K) in the plane of a and b, and 2.23 along c.", "The heat capacity is 2.35 MJ/(m³ K). In displacements as large as classical thermal motion's, the cubic forces are 18% of the harmonic ones. The strongest bonds set that figure, which says little of a loosely held atom. Over all the modes, most of which carry little heat, the phonons' widths are on average 9.7% of their frequencies, and would be 3.5% without four-phonon scattering. Four-phonon collisions make 35% of the scattering of those that carry the heat.", "Half of the heat is carried by phonons below 194 cm⁻¹, and nine tenths below 519, in a spectrum that reaches 992 and whose widest gap runs from 698 to 765. Half is carried by free paths of over 1.7 nm, in modes that hold 14% of the heat capacity. Half is carried by phonons that are faster than 2.9 km/s, and half by those that live longer than 0.63 ps. These medians follow whichever modes still carry the heat, so more scattering can raise them.", "By frequency, in steps of 100 cm⁻¹ from zero, the shares of the heat are 33, 19, 12, 16, 8, 6 and 3%, with 3% above 700. By branch, counted from the lowest at each wavevector, the first 6 carry 3, 7, 18, 6, 4 and 4%, and the other 30 together 58%.", "These are the 8 modes with the largest shares of the heat on this mesh of 847 wavevectors, each with its number of equivalent wavevectors, its frequency, speed and lifetime, and their joint share: branch 3 at q = (1/11, 0, 0), ×4, 27 cm⁻¹, 4.1 km/s, 21 ps, 4.4%; branch 3 at q = (0, 0, 1/7), ×2, 32 cm⁻¹, 4.3 km/s, 15 ps, 2.2%; branch 3 at q = (1/11, 0, 1/7), ×8, 46 cm⁻¹, 4.5 km/s, 4.1 ps, 2.0%; branch 3 at q = (1/11, 1/11, 0), ×4, 36 cm⁻¹, 3.9 km/s, 6.3 ps, 1.0%; branch 2 at q = (0, 0, 1/7), ×2, 29 cm⁻¹, 3.6 km/s, 9.4 ps, 0.9%; branch 3 at q = (2/11, 1/11, 1/7), ×16, 57 cm⁻¹, 4.2 km/s, 1.3 ps, 0.8%; branch 2 at q = (1/11, 0, 1/7), ×8, 27 cm⁻¹, 2.3 km/s, 5.7 ps, 0.8%; branch 3 at q = (3/11, 2/11, 3/7), ×16, 83 cm⁻¹, 4.0 km/s, 1.00 ps, 0.5%. The modes nearest Γ also stand for the longer waves that the mesh misses, so their shares, and those of the lowest frequencies, depend on the mesh. The four-phonon rates are sampled at random, so the lifetime and share of a mode that is scattered mostly that way can be far off.", "It would be 80% higher without four-phonon scattering, the same with one isotope of each element, and the same by relaxation times, which treat every collision as resisting the flow. The rise without four-phonon scattering is more than those collisions' share suggests, partly since it rests on modes with little other scattering, which are sampled coarsely. Tunnelling between modes gives 27% of it, or 0.69 W/(m K), which is left out of the shares of the heat above. Our own correction for the longest sound waves, which phono3py's mesh samples poorly, gives 4% of the conductivity. In grains of 100 nm, whose walls scatter every phonon, it is 2.48 W/(m K), or 95% as much. That includes 0.69 W/(m K) of tunnelling, which was calculated again with the walls' scattering added to the modes' widths. Of the heat in those grains, tunnelling aside, half is carried below 201 cm⁻¹ and nine tenths below 550, and the lowest three branches carry 24%. With tunnelling, the conductivity within such a grain is 2.66 W/(m K) along a, 2.66 along b and 2.11 along c. Tunnelling isn't calculated again for the mean values without four-phonon scattering and with one isotope of each element, but is held at 0.69 W/(m K).", "By the fitted force constants, the lowest optical mode at Γ is 35 cm⁻¹, moving the atoms mostly perpendicular to c, with 99% of its kinetic energy on F; and the lowest mode of the waves that double the cell, at R, is 38 cm⁻¹, moving the atoms mostly perpendicular to c, with 91% of its kinetic energy on F. Under 40 cm⁻¹ the fit can be off by tens of cm⁻¹, and can hide a weak instability. A mode can be low because its atoms are heavy, so these shares needn't show which atom is held most loosely.", "At 300 K its phonons are strongly damped. Heat then also shifts their frequencies, which is left out, and can change the value by a third or more. The widths and the four-phonon share may be too high, and the conductivity too low, since the crystal has stiff bonds, with phonons up to 992 cm⁻¹, and where such bonds swing, as in a molecular ion, this method can overstate four-phonon scattering.", "A separate calculation of its harmonic spectrum, by frozen waves, found no imaginary mode at its own wavevectors.", "The remaining notes are on the crystal's structure and ground state.", "The crystal lies 6 meV per atom above another structure of this formula, a measured one (COD 4324085) in space group P3_121."]}, "run_times": {"this_property": ["Drawing of randomly displaced supercells: 2 s on 4 vCPUs (Intel Xeon).", "r²SCAN single point, 26 runs: from 4 s to 16 s (both of those: 60 atoms, 2×2×2 k-mesh) on 16 vCPUs, summing to 4.5 min.", "r²SCAN single point, 96 runs: from 10 s (36 atoms, 2×2×2 k-mesh) to 31 s (60 atoms, 6 k-points) on 4 vCPUs (Intel Xeon), summing to 30 min.", "r²SCAN DFPT permittivity and Born charges with their ground state (12 atoms, 64 k-points, further k-points of its own for the field's response): 16 s on 4 vCPUs (Intel Xeon).", "phono3py and FourPhonon, phonon Boltzmann transport with three-phonon scattering and randomly sampled four-phonon processes, after a fit of force constants to given forces (12 atoms, 847 three-phonon q-points): 4.1 min on 16 vCPUs (AMD EPYC).", "Together these used 4.3 vCPU-hours."]}}